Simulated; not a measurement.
{"formula": "PbTeO3", "space_group": "C2/c", "property": "relaxed structure and formation energy", "method": {"name": "r²SCAN", "program": "dft", "known_error": "On oxides and halides in our tests, it missed measured formation enthalpies by 0.07 eV per atom and volumes by 1% on average. Its competing phases and elements may have used any of our builds. Put on one zero, their energies agreed within 0.13 meV per atom in nine of ten, but about one magnetic run in fifty ended in another state."}, "notes": ["The values with spin–orbit coupling rest on a further run, with no atom moved. All the others leave it out. In our tests on four compounds of Pb, formation energies lay 0.12 eV per atom below measured enthalpies on average without the coupling, and 0.03 below with it.", "The hull is built from a list of measured and predicted phases of these elements, in the same method. Most of those were relaxed by a learned potential and then loosely by DFT, which in a few left the potential's cell as it was.", "Without spin–orbit coupling, which lowers free atoms of Tl, Pb, Bi and Po, the cohesive energy is too high.", "A label such as Pb1 counts that element's sites, in the structure's order.", "The formation energy is relative to fcc Pb, trigonal Te and O₂ molecules.", "A real form can lie above another if it is made at high pressure or temperature. DFT can also misrank two forms, as r²SCAN puts rutile above anatase, and hcp Co above bcc.", "The gap in r²SCAN is typically 20 to 30% too narrow, by our tests.", "With spin–orbit coupling a gap in r²SCAN is usually too narrow, so it needn't be nearer the real one than the gap without."], "caution": "Some of these results are doubtful; see the notes after them.", "values": {"formation_energy_eV_per_atom": -1.208, "energy_above_hull_meV_per_atom": 9, "cohesive_energy_eV_per_atom": 3.93, "band_gap_eV": 3.57, "gap_is_direct": false, "least_direct_gap_eV": 3.59, "density_g_per_cm3": 6.99, "volume_Å3_per_atom": 18.19, "magnetic_order": "none", "formation_energy_with_spin_orbit_eV_per_atom": -1.135, "band_gap_with_spin_orbit_eV": 3.39, "least_direct_gap_with_spin_orbit_eV": 3.4, "dimensions_of_bonding": 3, "is_polar": false, "nearest_neighbours_Å": {"Te–O": 1.87, "Pb–O": 2.26}, "neighbours": {"Pb1": "5 O (4 at 2.31 to 2.63 and 1 at 2.95 Å) [2 more O at 3.18 Å]", "Pb2": "4 O at 2.26 to 2.65 Å [PbO₄, all to one side, with angles of 73 to 143°; 1 more O at 3.02 Å]", "Pb3": "5 O at 2.37 to 2.75 Å [3 more O at 3.08 to 3.12 Å]", "Te1, Te2 and Te3": "3 O at 1.87 to 1.90 Å [TeO₃ trigonal pyramid]", "O1, O8 and O9": "1 Te at 1.87 to 1.90 Å and 2 Pb at 2.37 to 2.75 Å", "O2 and O3": "1 Te at 1.87 Å and 1 Pb at 2.63 to 2.65 Å (Te–O–Pb 110 to 112°)", "O4 and O5": "1 Te at 1.88 Å and 1 Pb at 2.26 to 2.31 Å (Te–O–Pb 122 to 124°)", "O6": "1 Te at 1.89 Å and 2 Pb at 2.28 and 2.63 Å", "O7": "1 Te at 1.87 Å and 2 Pb at 2.52 and 2.95 Å"}, "shortest_distances_of_other_pairs_Å": {"Pb–Pb": 3.94}, "lowest_mixture_of_other_formulas": [{"formula": "Pb2Te3O8", "space_group": "Cmcm", "share_of_atoms": 0.743, "formation_energy_eV_per_atom": -1.197, "structure_is_from": "the Materials Project"}, {"formula": "Pb3O2(TeO3)", "space_group": "Cmc2_1", "share_of_atoms": 0.257, "formation_energy_eV_per_atom": -1.238, "structure_is_by_analogy": true}], "energy_above_that_mixture_meV_per_atom": 0}, "measured": ["Measured at 295 K: a = 26.555 Å, b = 4.593 Å, c = 17.958 Å and β = 106.97° (Zavodnik et al., Acta Crystallographica E, 2008; COD 2217765). The relaxed volume is 4.2% larger. In the measured cell, the relaxed fractional coordinates put every atom within 0.29 Å of its measured place.", "Measured on PbTeO3 (cubic): density 7.39 g/cm³ (directly measured density).", "Measured on PbTeO3 (cubic): density 7.51 g/cm³ (X-ray density).", "Measured on PbTeO3 (tetragonal): density 7.59 g/cm³ (calculated from X-ray cell).", "Measured: volume 17.79 Å³/atom (diffraction).", "Measured: volume 17.46 Å³/atom (295 K, diffraction)."], "structure": {"cell": {"a": 26.738, "b": 4.693, "c": 18.215, "beta": 107.29}, "sites": [["Pb", "8f", 0.0661, 0.2233, 0.0468], ["Pb", "8f", 0.1599, 0.2634, 0.9123], ["Pb", "8f", 0.1835, 0.1841, 0.2378], ["Te", "8f", 0.0487, 0.2245, 0.3697], ["Te", "8f", 0.0686, 0.2612, 0.706], ["Te", "8f", 0.2068, 0.3254, 0.5959], ["O", "8f", 0.0222, 0.1718, 0.4539], ["O", "8f", 0.0587, 0.3806, 0.8739], ["O", "8f", 0.0649, 0.347, 0.1872], ["O", "8f", 0.0952, 0.1691, 0.6244], ["O", "8f", 0.1187, 0.145, 0.4248], ["O", "8f", 0.1347, 0.2403, 0.7814], ["O", "8f", 0.1805, 0.3093, 0.1022], ["O", "8f", 0.2212, 0.2285, 0.7013], ["O", "8f", 0.223, 0.087, 0.3931]], "relaxed_in": "r²SCAN", "before_relaxation": {"source": "a measured one from the Crystallography Open Database", "space_group": "C2/c", "cell": {"a": 26.555, "b": 4.593, "c": 17.958, "beta": 106.97}, "sites": [["Pb", "8f", 0.0665, 0.2239, 0.0434], ["Pb", "8f", 0.162, 0.247, 0.9139], ["Pb", "8f", 0.1837, 0.2137, 0.2359], ["Te", "8f", 0.0473, 0.2306, 0.3678], ["Te", "8f", 0.0694, 0.2518, 0.7079], ["Te", "8f", 0.2076, 0.302, 0.5926], ["O", "8f", 0.0204, 0.179, 0.4532], ["O", "8f", 0.0559, 0.3652, 0.8703], ["O", "8f", 0.0659, 0.3472, 0.1935], ["O", "8f", 0.0952, 0.1694, 0.6233], ["O", "8f", 0.1172, 0.156, 0.4259], ["O", "8f", 0.1359, 0.221, 0.7823], ["O", "8f", 0.1858, 0.317, 0.1], ["O", "8f", 0.2214, 0.212, 0.6999], ["O", "8f", 0.2219, 0.145, 0.3984]]}}, "notes_on_the_results": {"notes": ["DFT reaches this structure both by itself and after a learned potential has taken the relaxation's first steps. No distortion of lower symmetry was looked for, except any that an order of spins or orbitals brings, so the crystal may be unstable against one.", "Through its 5 O, Pb1 shares an edge with 1 Pb, and corners with 1 Pb (Pb–O–Pb 92°) and 5 Te. Through its 4 O, Pb2 shares an edge with 1 Pb, and corners with 4 Te. Through its 5 O, Pb3 shares edges with 1 Pb and 1 Te, and corners with 3 Pb (Pb–O–Pb 92 to 118°) and 3 Te. Through their 3 O, Te1 and Te2 each share corners with 4 Pb. Through its 3 O, Te3 shares an edge with 1 Pb, and corners with 4 Pb.", "The crystal lies 9 meV per atom above another structure of this formula, one from the Materials Project in space group P4_1. That structure has a formation energy of −1.217 eV per atom and 17.2 Å³ per atom, and is listed with 20 atoms in its primitive cell. On its own mesh of k-points, that structure's gap is 3.2 eV in r²SCAN. The Materials Project or the COD lists a sample in that space group.", "The relaxed crystal is itself among the listed phases, one from the Materials Project, and the Materials Project or the COD lists a sample in its space group.", "No moments survive from a start with parallel spins.", "The band gap is indirect, from a point near k = (0.04, 0.49, −0.08) to a point near k = (0.43, 0.38, −0.42). At their nearest, the two edges' k-points lie 0.20 Å⁻¹ apart. The least direct gap lies at the zone-boundary point k = (0.5, 0.5, −0.5). Here k is in the reciprocal axes of the conventional cell.", "Its band edges weren't searched for again with spin–orbit coupling, so its gap with that may be too wide."]}, "run_times": {"relaxation_and_ground_state": ["The learned potential PET-MAD, first guess at the structure, which DFT may not use (60 atoms): 19 s on 4 vCPUs (AMD EPYC).", "r²SCAN single point, 3 runs (60 atoms, 10 k-points): from 31 s to 52 s (spin-polarised) on 4 vCPUs (AMD EPYC), summing to 2.2 min.", "r²SCAN single point (60 atoms, 40 k-points): 4 s on one H100 GPU.", "r²SCAN relaxation, 2 runs (60 atoms, 10 k-points): 31 s (8 steps) and 31 s (9 steps) on 16 vCPUs (AMD EPYC).", "r²SCAN single point with band energies (60 atoms, 10 k-points, bands at 35 k-points): 35 s on 16 vCPUs (Intel Xeon Platinum 8488C).", "r²SCAN single point with band energies, 2 runs (60 atoms, 10 k-points): 4 s (bands at 39 k-points) and 4 s (bands at 45 k-points) on one H100 GPU.", "r²SCAN+SOC single point with band energies (60 atoms, 10 k-points, bands at 12 k-points): 5 s on one H100 GPU.", "Together these used 36 vCPU-minutes and 18 s of an H100."]}}